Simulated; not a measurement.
{"formula": "Ag2VI3O11", "space_group": "Pbca", "property": "a calculation that gave no result", "of": "relaxed structure and ground state", "method": {"name": "optB86b-vdW", "program": "VASP 6.6.1", "in_general": "The crystal is relaxed with density functional theory in VASP, a plane-wave PAW code, using optB86b-vdW, a nonlocal van der Waals functional, with spin. DFT starts from a learned potential's guess (PET-MAD or PET-OMat) where that lies near the starting structure, and from the starting structure too where the guess goes far. A few collinear magnetic orders are tried wherever a moment survives, and the relaxation keeps the starting symmetry unless such an order lowers it. All this is at 0 K, for perfectly ordered crystals, without zero-point energy, spin–orbit coupling or a Hubbard U. VASP gives the energies, forces and stresses, and our own optimiser moves the atoms and the cell, with the stress corrected for the finite cutoff."}, "notes": ["Its times may leave out other runs that it had begun."], "structure": {"relaxed_in": null, "starting_structure": "a measured one from the Crystallography Open Database", "before_relaxation": {"space_group": "Pbca", "cell": {"a": 7.172, "b": 35.245, "c": 7.776}, "sites": [["Ag", "8c", 0.0529, 0.0834, 0.2249], ["Ag", "8c", 0.0536, 0.2385, 0.7829], ["V", "8c", 0.0485, 0.5805, 0.7778], ["I", "8c", 0.1777, 0.6847, 0.0531], ["I", "8c", 0.1871, 0.6484, 0.5332], ["I", "8c", 0.2482, 0.0076, 0.0165], ["O", "8c", 0.0179, 0.1196, 0.8801], ["O", "8c", 0.0458, 0.6867, 0.4612], ["O", "8c", 0.0545, 0.5301, 0.9022], ["O", "8c", 0.0561, 0.0369, 0.9447], ["O", "8c", 0.0747, 0.1869, 0.4173], ["O", "8c", 0.0835, 0.6055, 0.947], ["O", "8c", 0.1813, 0.6896, 0.8229], ["O", "8c", 0.202, 0.6213, 0.3351], ["O", "8c", 0.2211, 0.5312, 0.2225], ["O", "8c", 0.2207, 0.7336, 0.1053], ["O", "8c", 0.2348, 0.0738, 0.6925]]}}, "notes_on_the_results": {"notes": ["It was stopped before it finished."]}, "run_times": {"this_calculation": ["The learned potential PET-OMat, first guess at the structure, which DFT may not use (136 atoms): 37 s on 4 vCPUs (AMD EPYC).", "VASP, optB86b-vdW single point, 2 runs (136 atoms, 9 k-points, spin-polarised, light settings): 95 min to 2.2 h each on 32 vCPUs.", "The learned potential PET-OMat, finite-difference Hessian to precondition DFT's relaxation, 2 runs (136 atoms): 29 to 52 s each on 4 vCPUs.", "VASP, optB86b-vdW relaxation, unfinished, 2 runs (136 atoms): 5.0 h (12 k-points) and 10 h (4 k-points) on 32 vCPUs.", "Together these used 602 vCPU-hours."]}}